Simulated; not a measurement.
{"formula": "BaCuTeF", "space_group": "P4/nmm", "property": "relaxed structure and ground state", "method": {"name": "LAK", "program": "VASP 6.6.1", "in_general": "The crystal is relaxed with density functional theory in VASP, a plane-wave PAW code, using LAK, a meta-GGA functional, with spin. DFT starts from a learned potential's guess (PET-MAD or PET-OMat) where that lies near the starting structure, and from the starting structure too where the guess goes far. A few collinear magnetic orders are tried wherever a moment survives, and the relaxation keeps the starting symmetry unless such an order lowers it. All this is at 0 K, for perfectly ordered crystals, without zero-point energy, spin–orbit coupling, a Hubbard U or long-range dispersion forces. VASP gives the energies, forces and stresses, and our own optimiser moves the atoms and the cell, with the stress corrected for the finite cutoff.", "caveats": ["Spin–orbit coupling, which is left out, may narrow this gap. In our tests on 257 tellurides, pooled over methods from PBE and r²SCAN to hybrids and G₀W₀, it took 0.2 eV off the gap in the median, and up to 0.6."]}, "values": {"volume_Å3_per_atom": 24.08, "density_g_per_cm3": 5.99, "formation_energy_eV_per_atom": -2.147, "band_gap_eV": 1.37, "least_direct_gap_eV": 1.37, "magnetic_order": "none"}, "structure": {"origin_choice": 2, "cell": {"a": 4.481, "c": 9.595}, "sites": [["Ba", "2c", 0.25, 0.25, 0.3466], ["Cu", "2a", 0.75, 0.25, 0], ["Te", "2c", 0.25, 0.25, 0.8389], ["F", "2b", 0.75, 0.25, 0.5]], "relaxed_in": "LAK", "starting_structure": "a calculated one from the Materials Project", "before_relaxation": {"space_group": "P4/nmm", "origin_choice": 2, "cell": {"a": 4.449, "c": 9.527}, "sites": [["Ba", "2c", 0.25, 0.25, 0.3412], ["Cu", "2a", 0.75, 0.25, 0], ["Te", "2c", 0.25, 0.25, 0.8409], ["F", "2b", 0.75, 0.25, 0.5]]}}, "notes_on_the_results": {"notes": ["Relaxed BaCuTeF: space group P4/nmm, 8 atoms in the primitive cell, 24.08 Å³ per atom, 5.99 g/cm³", "Neighbours: Ba has 4 F at 2.68 Å and 4 Te at 3.63 Å [BaF₄Te₄ square antiprism]. Cu has 4 Te at 2.72 Å and 4 Cu at 3.17 Å [CuTe₄ tetrahedron]. Te has 4 Cu at 2.72 Å and 4 Ba at 3.63 Å. F has 4 Ba at 2.68 Å.", "Formation energy: −2.147 eV per atom, from bcc Ba (space group Im-3m), fcc Cu (space group Fm-3m), trigonal Te (space group P3_121) and F₂ molecules.", "Magnetism: no moments survive from a start with parallel spins.", "Band gap (LAK): 1.37 eV, direct, at Γ. Spin–orbit coupling, which is left out, may narrow this gap. In our tests on 257 tellurides, pooled over methods from PBE and r²SCAN to hybrids and G₀W₀, it took 0.2 eV off the gap in the median, and up to 0.6."]}, "run_times": {"this_calculation": ["VASP, LAK single point, 2 runs (8 atoms): 1.7 min (32 k-points, spin-polarised, light settings) and 1.9 min (100 k-points) on 4 vCPUs (Intel Xeon).", "The learned potential PET-OMat, finite-difference Hessian to precondition DFT's relaxation, 2 runs (8 atoms): 10 to 13 s each on 4 vCPUs (AMD EPYC).", "VASP, LAK relaxation, 2 runs (8 atoms): 3.6 min (32 k-points, 4 steps) and 4.8 min (100 k-points, 3 steps) on 4 vCPUs (Intel Xeon).", "VASP, LAK single point with band energies (8 atoms, 75 k-points, bands at 61 k-points): 4.7 min on 4 vCPUs (Intel Xeon).", "Together these used 68 vCPU-minutes."]}}